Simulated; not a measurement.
{"formula": "La3CeO6", "space_group": "R-3", "property": "band gap", "method": {"name": "HSE06, without phonons or spin–orbit coupling", "program": "dft", "known_error": "We have no test on such magnets, and in our tests on 44 magnetic insulators of 3d metals HSE06 missed the measured gap by 0.7 eV on average."}, "notes": ["Coordinates of k are in the reciprocal axes of the conventional cell.", "The remaining notes are on the crystal's structure and ground state.", "r²SCAN+U can choose the wrong magnetic order, or give one to a crystal that really has none."], "caution": "Some of these results are doubtful; see the notes after them.", "values": {"band_gap_eV": 2.3, "gap_type": "direct", "valence_top_at": "Γ", "conduction_bottom_at": "Γ", "least_direct_gap_eV": 2.3, "sizes_of_the_largest_moments_within_atomic_spheres_μB": {"Ce": 0.93}}, "structure": {"cell": {"a": 10.258, "c": 12.032}, "sites": [["La", "18f", 0.0369, 0.2653, 0.2112], ["Ce", "3a", 0, 0, 0], ["Ce", "3b", 0, 0, 0.5], ["O", "18f", 0.0279, 0.1867, 0.8703], ["O", "18f", 0.0293, 0.2195, 0.4052]], "relaxed_in": "r²SCAN+U (U = 1 eV on Ce)", "starting_structure": "a calculated one from the Alexandria database"}, "ground_state": {"method": "r²SCAN+U", "program": "dft", "energy_above_hull_meV_per_atom": 17, "band_gap_eV": 0.81, "magnetic_order": "ferromagnetic", "kind_of_order_is_decided_in_this_method": false}, "notes_on_the_results": {"notes": ["Both edges belong to the majority spin.", "The valence bands are as high at the zone-boundary point k = (0, 1, 0.5), to within 0.01 eV.", "HSE06's result is from a start with the d or f orbitals filled another way.", "From the usual start a spin shrank or turned over, and the run ended within 1 meV per atom of it, with no atom moved.", "The remaining notes are on the crystal's structure and ground state.", "Another structure of this formula, one built by analogy in space group P1, lies 16 meV per atom below the crystal.", "The magnetic order is undecided, since the lowest states are too close to rank with confidence."]}, "run_times": {"this_property": ["HSE06 single point with band energies, 2 runs (20 atoms, 3×3×3 k-mesh, bands at 3 k-points, spin-polarised): 8.8 to 12 min each on 16 vCPUs (Intel Xeon).", "PBEsol+U single point, 2 runs (20 atoms, 2×2×2 k-mesh, spin-polarised): 25 to 60 s each on 4 vCPUs (Intel Xeon).", "PBEsol+U search for the lowest filling of the orbitals (20 atoms, 2×2×2 k-mesh, spin-polarised, light settings): 90 s on 4 vCPUs (Intel Xeon).", "Together these used 5.8 vCPU-hours."]}}